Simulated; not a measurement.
{"formula": "KH2PO4", "space_group": "I-42d", "property": "lattice thermal conductivity", "of": {"temperature_K": 300}, "method": {"name": "harmonic phonons by finite displacements in r²SCAN", "program": "Our DFT code for the forces and phonopy 4.13 for the interpolation, with our own scripts for the force constants and sums", "known_error": "In our tests of r²SCAN, 11 of 136 crystals with a measured structure had an imaginary mode, and in 7 crystals whose lowest mode was at 20i to 73i cm⁻¹, VASP's lay within 9 cm⁻¹ of it."}, "notes": ["Wavevectors q are in the reciprocal axes of the conventional cell.", "The remaining notes are on the crystal's structure and ground state.", "A measured crystal that otherwise matches it is reported with a distortion to a lower symmetry, which the calculated one lacks.", "A real form can lie above another if it is made at high pressure or temperature. DFT can also misrank two forms, as r²SCAN puts rutile above anatase, and hcp Co above bcc.", "The gap in r²SCAN is typically 20 to 30% too narrow, by our tests."], "values": {"conductivity_W_per_m_K": null}, "structure": {"cell": {"a": 7.399, "c": 6.93}, "sites": [["K", "4a", 0, 0, 0], ["H", "8d", 0.3543, 0.25, 0.125], ["P", "4b", 0, 0, 0.5], ["O", "16e", 0.0879, 0.6475, 0.8768]], "relaxed_in": "r²SCAN", "starting_structure": "a calculated one from the Materials Project"}, "ground_state": {"method": "r²SCAN", "program": "our DFT code", "energy_above_hull_meV_per_atom": 10, "magnetic_order": "none"}, "notes_on_the_results": {"notes": ["No conductivity was calculated, since the Boltzmann equation needs every phonon to be real.", "There are imaginary modes at 4 of the 4 wavevectors that were calculated. The lowest calculated mode is 749i cm⁻¹ at the zone-boundary point q = (0, 0, 1). It has 72% of its kinetic energy on H, 16% on P and 11% on O, and moves the atoms mostly perpendicular to c. H moves furthest. So the crystal would distort at 0 K, unless zero-point motion prevents it. Heat can make such a structure stable, which harmonic phonons can't show.", "The remaining notes are on the crystal's structure and ground state.", "The crystal lies 10 meV per atom above another structure of this formula, a measured one (COD 1008175) in space group Fdd2."]}, "run_times": {"this_property": ["Our DFT code, r²SCAN single point, 15 runs (16 atoms, 4×4×4 k-mesh): 22 to 36 s each on 4 vCPUs (Intel Xeon), summing to 8.1 min.", "Our DFT code, r²SCAN single point, 44 runs (32 atoms, 32 k-points): 6 to 32 s each on 16 vCPUs, summing to 10 min.", "Our DFT code, r²SCAN DFPT permittivity and Born charges with their ground state (16 atoms, 45 k-points, further k-points of its own for the field's response): 11 s on 16 vCPUs (Intel Xeon).", "phonopy, phonon spectrum and thermal properties from given force constants (16 atoms): 7 s on 4 vCPUs (Intel Xeon).", "phonopy, phonon density of states from given force constants (16 atoms): 3 s on 4 vCPUs (Intel Xeon).", "Together these used 3.3 vCPU-hours."]}}